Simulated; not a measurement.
{"formula": "Gd2Re3B6", "space_group": "C2/c", "property": "electric field gradients and quadrupole couplings", "method": {"name": "r²SCAN", "program": "dft", "known_error": "In our tests on 74 crystals, none a known magnet or with a U, 83 quadrupole couplings lay typically 10% from the measured ones, but small ones can be far off, and in four salts with nearly degenerate d orbitals Fe's Mössbauer splittings were mostly 1.6 to 3 times too large."}, "notes": ["The gradients are for atoms at rest. Vzz is the tensor's principal value of largest size. A coupling is the size of eQVzz/h, for the isotope's tabulated quadrupole moment Q (Stone, IAEA, INDC(NDS)-0833, 2021). A site's number counts its element's sites in the structure's order. The gradients are calculated with harder PAW data than usual, which can change the gradients at elements other than Re by about a tenth.", "Spin–orbit coupling is left out, which can move the gradients at and beside Gd and Re. In our tests it moved some heavy elements' by next to nothing, and Bi's in Bi₂Se₃ by over half.", "The gradient at Gd is less sure than the known error says: in our tests on three metals, Gd's was 0.4 to 1.6 times the measured one.", "The gradients are those of the magnetic state, whose order, uneven filling of the orbitals or slight distortion can give a site a gradient or an asymmetry that the structure's symmetry forbids. Where it makes a site's atoms differ, the largest is given. An NQR line leaves out the hyperfine field of that order, which would split it.", "The remaining notes are on the crystal's structure and ground state.", "r²SCAN can choose the wrong magnetic order in a metal."], "caution": "Some of these results are doubtful; see the notes after them.", "values": {"sites": {"Gd": {"Vzz_1e21_V_per_m2": -16.3, "asymmetry": 0.88, "isotope": "155Gd", "quadrupole_coupling_size_MHz": 500, "highest_NQR_line_MHz": 280}, "Re1": {"Vzz_1e21_V_per_m2": 5.93, "asymmetry": 0.88, "Vzz_axis": "at 59° to its shortest bond (to B)", "isotope": "187Re", "quadrupole_coupling_size_MHz": 278, "highest_NQR_line_MHz": 75.0}, "Re2": {"Vzz_1e21_V_per_m2": -26.5, "asymmetry": 0.65, "Vzz_axis": "at 16° to its shortest bond (to B)", "isotope": "187Re", "quadrupole_coupling_size_MHz": 1241, "highest_NQR_line_MHz": 348}, "B1": {"Vzz_1e21_V_per_m2": -0.59, "asymmetry": 0.51, "isotope": "11B", "quadrupole_coupling_size_MHz": 0.578, "highest_NQR_line_MHz": 0.301}, "B2": {"Vzz_1e21_V_per_m2": -0.68, "asymmetry": 0.33, "isotope": "11B", "quadrupole_coupling_size_MHz": 0.671, "highest_NQR_line_MHz": 0.341}, "B3": {"Vzz_1e21_V_per_m2": 1.23, "asymmetry": 0.52, "isotope": "11B", "quadrupole_coupling_size_MHz": 1.21, "highest_NQR_line_MHz": 0.633}}}, "structure": {"cell": {"a": 6.779, "b": 10.438, "c": 7.507, "beta": 91.06}, "sites": [["Gd", "8f", 0.229, 0.1728, 0.1761], ["Re", "4e", 0, 0.9131, 0.25], ["Re", "8f", 0.1014, 0.4086, 0.4114], ["B", "8f", 0.1039, 0.0462, 0.4655], ["B", "8f", 0.1271, 0.2138, 0.5207], ["B", "8f", 0.1995, 0.4517, 0.1307]], "relaxed_in": "r²SCAN", "starting_structure": "a calculated one from the Open Quantum Materials Database"}, "ground_state": {"method": "r²SCAN", "program": "dft", "energy_above_hull_meV_per_atom": 0, "magnetic_order": "ferromagnetic", "kind_of_order_is_decided_in_this_method": false}, "notes_on_the_results": {"notes": ["By Löwdin's projections, Re1's d orbitals hold 5.85 electrons, and dxy + dx²−y² − (dxz + dyz)/2 − dz² is +0.16, with z along the axis of Vzz; Re2's d orbitals hold 5.82 electrons, and dxy + dx²−y² − (dxz + dyz)/2 − dz² is −0.06, with z along the axis of Vzz. These counts move charge from anions to cations, so they compare only between sites with like neighbours, and to about 0.03 electron. A positive imbalance makes Vzz more positive, but uneven p orbitals, which aren't counted, often outweigh it.", "At Gd, B1, B2 and B3, a coarser mesh of k-points may change the gradient by up to a quarter, or by 0.04 × 10²¹ V/m² where it is small.", "Where the asymmetry is near 1, Vzz's sign and axis say little.", "The remaining notes are on the crystal's structure and ground state.", "The magnetic order is undecided, since the lowest states are too close to rank with confidence."]}, "run_times": {"this_property": ["r²SCAN single point with electric field gradients, 2 runs (22 atoms, spin-polarised, 800 eV cutoff): 3.8 min (360 k-points) and 27 min (700 k-points) on 16 vCPUs (AMD EPYC).", "r²SCAN single point (22 atoms, 360 k-points, spin-polarised): 1.8 min on 16 vCPUs (AMD EPYC).", "Together these used 8.6 vCPU-hours."]}}